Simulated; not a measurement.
{"formula": "MnFe2Ge2", "space_group": "Pmma", "property": "surface energy and work function", "of": {"face": "(1 0 0)", "termination": "half a plane of MnFe, with FeGe2 at 1.29 Å beneath it as cut"}, "method": {"name": "r²SCAN on a slab", "program": "dft", "known_error": "In our r²SCAN tests on four faces of Fe and Ni, work functions were 0.25 to 1.0 eV too low, and Fe's mean surface energy matched measurement; other magnets' are untested."}, "notes": ["The slab was started in the crystal's magnetic order, and no other was tried at the face.", "The surface stress is rough: in our test on one face of a metal, it went from 0.8 to 1.9 N/m with the mesh and the thickness.", "The moments are sizes, for each element's outermost atoms, however deep those lie. Each is within a sphere whose radius is about 0.4 of its atom's shortest bond, so a change in that bond at the face changes the value by that alone.", "The cut leaves half of one plane on each side, and a face that ends in a whole plane can have very different values.", "The slab is bare and stoichiometric. A learned potential (PET-OMat) chose its cut and starting positions, from which r²SCAN relaxed it. A reconstruction may have been missed, and no other thickness was tried.", "The remaining notes are on the crystal's structure and ground state.", "r²SCAN puts the magnetic metals Cr, Fe and Co too low in energy beside many of their compounds, so one that has been made can seem unstable, most of all where that element is among its competing phases.", "r²SCAN can give a metal moments that are too large, or that the real one lacks, and can choose the wrong order."], "caution": "The crystal's structure or ground state is in some doubt; see the notes after the results.", "values": {"surface_energy_J_per_m2": 1.61, "work_function_eV": 3.87, "tensile_surface_stress_averaged_over_directions_N_per_m": 0.7, "outer_atoms_move_out_from_slab_middle_A": {"Mn": -0.02, "Fe": -0.27}, "moment_within_spheres_of_topmost_atoms_μB": {"Mn": 4.01, "Fe": 2.86}, "their_moment_within_spheres_in_the_crystal_μB": {"Mn": 3.51, "Fe": 2.61}}, "structure": {"cell": {"a": 5.166, "b": 4.023, "c": 6.776}, "sites": [["Mn", "2a", 0, 0, 0], ["Fe", "2d", 0, 0.5, 0.5], ["Fe", "2f", 0.25, 0.5, 0.1817], ["Ge", "2e", 0.25, 0, 0.3779], ["Ge", "2f", 0.25, 0.5, 0.8206]], "relaxed_in": "r²SCAN", "starting_structure": "a calculated one from the Alexandria database", "slab": {"atoms": 60, "thickness_A": 15.5, "surface_cell": {"a": 6.78, "b": 8.05, "gamma": 90.0}}}, "ground_state": {"method": "r²SCAN", "program": "dft", "energy_above_hull_meV_per_atom": 65, "magnetic_order": "antiferromagnetic"}, "notes_on_the_results": {"notes": ["The cut breaks 18.3 Fe–Ge (2.52 to 2.59 Å), 11.0 Mn–Ge (2.66 to 2.87 Å), 7.3 Fe–Fe (2.51 to 2.58 Å), 7.3 Mn–Fe (2.63 to 2.75 Å) and 3.7 Mn–Mn (2.58 Å) bonds per nm², for the two new faces together.", "Another cut of this face gives 1.59 J/m², as the mean of its two sides.", "The remaining notes are on the crystal's structure and ground state.", "In its magnetic order, a distortion shifts atoms by up to 0.08 Å, which is averaged out in the structure that is given."]}, "run_times": {"this_property": ["The learned potential PET-OMat, first guess at the structure, which DFT may not use (20 atoms): 6 s on 4 vCPUs (AMD EPYC).", "The learned potential PET-OMat, screening and relaxations of candidate slabs, 3 runs (at most 96 atoms): from 64 s (1 face) to 3.2 min (10 faces) on 16 vCPUs (AMD EPYC), summing to 5.9 min.", "r²SCAN relaxation in a fixed cell, 2 runs (spin-polarised, cell with vacuum): 3.0 min (40 atoms, 35 k-points, 6 steps) and 8.9 min (60 atoms, 25 k-points, 5 steps) on 16 vCPUs (Intel Xeon).", "r²SCAN single point, 2 runs (spin-polarised): 6 s (20 atoms, 770 k-points) and 8 s (40 atoms, 77 k-points, cell with vacuum) on one H100 GPU.", "r²SCAN single point, 2 runs (spin-polarised): 72 s (20 atoms, 784 k-points) and 5.0 min (60 atoms, 49 k-points, cell with vacuum) on 16 vCPUs (AMD EPYC).", "r²SCAN relaxation in a fixed cell, 3 runs (60 atoms, spin-polarised, cell with vacuum): from 6.8 min (25 k-points, 5 steps) to 7.9 min (30 k-points, 6 steps) on 16 vCPUs (AMD EPYC), summing to 23 min.", "r²SCAN single point, 4 runs (spin-polarised): from 62 s (20 atoms, 728 k-points) to 6.7 min (60 atoms, 49 k-points, cell with vacuum) on 16 vCPUs (AMD EPYC), summing to 18 min.", "Together these used 17 vCPU-hours and 14 s of an H100.", "These runs were for 5 cuts of its faces together."]}}